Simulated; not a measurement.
{"formula": "Li2HgPuCl8", "space_group": "P2/m", "property": "refractive index and optical absorption", "method": {"name": "r²SCAN+rVV10 by independent particles, moved to HSE06's gap, without excitons, local fields, phonons or spin–orbit coupling", "program": "dft", "known_error": "We have no test on magnets, and in our tests on 54 other crystals with direct gaps over 1.2 eV, it missed the refractive index measured below the gap by 3% on average."}, "notes": ["In a magnet one shift for all transitions is crude, and those within an ion's own shell, which colour many such crystals, are missing. With Pu, spin–orbit coupling could lower the edge by anything from almost nothing to about 1.2 eV, and no value from this spectrum is corrected for that. If p, d or f levels of Hg and Pu form a band edge, spin–orbit coupling mixes them, which can brighten a weak or forbidden transition, though not one that parity forbids, and can shrink the spread between polarisations. r²SCAN+rVV10 misplaces the f levels of Pu, so the transitions from or to them are unreliable.", "Spin–orbit coupling, which is left out, splits a partly filled f shell, and may change the gap and this spectrum markedly.", "The onsets share the error of HSE06's gap. We have no test on such magnets, and in our tests on four magnetic dioxides of actinides HSE06 missed the measured gap by 0.3 eV on average.", "The remaining notes are on the crystal's structure and ground state.", "A partly filled 5f shell has several states in r²SCAN, and a calculation can end in one that is up to 0.1 eV per atom above the lowest, with another gap and another ranking of the magnetic orders.", "r²SCAN puts the filled 5f levels of plutonium too high and the empty ones too low, so the real gap may be much wider than r²SCAN's, as it was by 1.5 to 2 eV in our tests of three dioxides.", "r²SCAN+rVV10 can choose the wrong magnetic order, or give one to a crystal that really has none."], "caution": "The crystal's structure or ground state is in some doubt; see the notes after the results.", "structure": {"cell": {"a": 5.97, "b": 8.021, "c": 6.087, "beta": 93.73}, "sites": [["Li", "2i", 0, 0.2422, 0], ["Hg", "1g", 0.5, 0, 0.5], ["Pu", "1h", 0.5, 0.5, 0.5], ["Cl", "2m", 0.2315, 0, 0.1794], ["Cl", "2n", 0.2197, 0.5, 0.163], ["Cl", "4o", 0.2568, 0.2714, 0.6778]], "relaxed_in": "r²SCAN+rVV10", "starting_structure": "a calculated one from the Alexandria database"}, "values": {"refractive_index_at_long_wavelengths": 1.91, "electronic_permittivity": 3.66, "refractive_index_at_589_nm": 2.01, "refractive_index_at_589_nm_by_polarisation": {"along b": 1.94, "at 41° from c": 1.94, "at 45° from a": 2.15}, "birefringence_at_long_wavelengths": 0.137, "birefringence_at_589_nm": 0.21, "abbe_number": null, "onset_of_direct_absorption_at_1_per_μm_eV": 2.29, "onset_above_band_gap_eV": 0.07, "onset_of_direct_absorption_at_10_per_μm_eV": 3.58, "direct_absorption_at_589_nm_per_μm": 0, "efficiency_of_an_ideal_solar_cell_0.5_μm_thick_by_direct_absorption_percent": 13.7}, "ground_state": {"method": "r²SCAN+rVV10", "program": "dft", "energy_above_hull_meV_per_atom": 40, "magnetic_order": "ferromagnetic", "kind_of_order_is_decided_in_this_method": false}, "notes_on_the_results": {"notes": ["Every transition is moved up by 1.07 eV, which makes the least direct gap 2.26 eV, as in HSE06. The band gap in HSE06 is 2.23 eV, and without phonons nothing is absorbed between the two.", "The transition across r²SCAN+rVV10's least direct gap, at Γ, is forbidden or nearly so: its Kane energy 2|p|²/m is under 0.01 eV. The first transition at that point whose mean Kane energy is 1 eV or more lies 2.77 eV higher.", "Some polarisation reaches 1 per μm at 2.27 eV, and at 2.81 eV all of them do, a spread of 0.54 eV. The first polarisation lies at 31° from a and the last along b, 90° apart. In between, the strongest absorption falls back to 0.87 per μm, at 2.55 eV.", "Up to 9 eV, the mean ε₂, smoothed by 0.1 eV, has peaks of 0.98 at 3.5 eV, 2.4 at 5.4 eV and 4.1 at 6.5 eV.", "The mean index rises by 0.0680 from 656 to 486 nm, for an Abbe number of 14.9, which doesn't count, since the crystal absorbs at or near those wavelengths.", "Sunlight (AM1.5G) offers 10.1 mA/cm² above the band gap of 2.23 eV, of which a film 500 nm thick on a mirror, with no reflection at its front, absorbs 7.8. With only the radiative loss of a perfect absorber with that gap, a film's efficiency would be 13.7%.", "The remaining notes are on the crystal's structure and ground state.", "The ground state's moments on plutonium are the spins alone, without the orbital moments that spin–orbit coupling brings. The real moments on plutonium, and their order, may be quite different, or they may vanish.", "The magnetic order is undecided, since the lowest states are too close to rank with confidence."]}, "run_times": {"this_property": ["HSE06 single point with band energies, 2 runs (12 atoms, 36 k-points, bands at 8 k-points, spin-polarised): 4.5 to 15 min each on 16 vCPUs.", "PBEsol+U single point, 2 runs (12 atoms, 8 k-points, spin-polarised): 15 to 25 s each on 4 vCPUs (Intel Xeon).", "PBEsol+U search for the lowest filling of the orbitals (12 atoms, 8 k-points, spin-polarised, light settings): 3.1 min on 4 vCPUs (Intel Xeon).", "r²SCAN+rVV10 single point with independent-particle optics, 2 runs (12 atoms, 144 k-points, spin-polarised): 2.3 min (1 k-point for the optics, 31 empty bands) and 5.4 min (66 empty bands, k·p interpolation between the k-points) on 16 vCPUs (Intel Xeon).", "Together these used 7.6 vCPU-hours."]}}